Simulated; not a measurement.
{"formula": "Cu3PSe2S2", "space_group": "Pmn2_1", "property": "point defect", "of": {"defect": "N on Se's site", "site": ["Se", "2a", 0, 0.1435, 0.6127]}, "method": {"name": "HSE06 supercell at one k-point, with the atoms held where r²SCAN left them after a search in PBEsol, and corrected for its size", "program": "VASP 6.6.1, with our DFT code for the band gap and the permittivities, and pydefect 0.10.1 for the correction"}, "notes": ["Charges from +1 to −1 were calculated, in a supercell of 64 atoms whose images lie 11.6 Å apart. There, at one mean-value k-point, away from Γ, VASP relaxed nine defect structures with PBEsol, and then, with r²SCAN, the best at each charge that the defect held. A relaxation stops, often at its first step in the second functional, once it is predicted to gain under 4 meV more in the first or 8 meV in the second, and that gain is counted. One that runs out of steps may have up to 50 meV left. The size correction (after Kumagai and Oba) uses a static permittivity of 11.4 to 11.8 by axis. Of two sites it is on the one that is lowest at a charge of −1, by 0.02 eV in PBEsol. Its other charges were started only there, and on another site its levels may differ.", "Only the nearest neighbours are listed, so longer bonds may be left out.", "The remaining notes are on the crystal's structure and ground state.", "r²SCAN puts Cu's and Ag's filled d levels too high, so such a compound's gap is typically 0.6 to 1.1 eV too narrow, and can close."], "caution": "Some of these results are doubtful; see the notes after them.", "structure": {"cell": {"a": 7.371, "b": 6.509, "c": 6.238}, "sites": [["Cu", "2a", 0, 0.1721, 0], ["Cu", "4b", 0.2476, 0.3406, 0.4621], ["P", "2a", 0, 0.8188, 0.492], ["Se", "2a", 0, 0.1435, 0.6127], ["Se", "2a", 0, 0.8241, 0.1311], ["S", "4b", 0.2348, 0.6623, 0.6016]], "relaxed_in": "r²SCAN", "starting_structure": "a calculated one from the Materials Project"}, "values": {"host_band_gap_eV": 1.57, "stable_charges": [0, -1], "transition_levels": [{"charges": "0/-1", "above_valence_band_eV": null, "below_conduction_band_eV": null}]}, "ground_state": {"method": "r²SCAN", "program": "our DFT code", "energy_above_hull_meV_per_atom": 19, "magnetic_order": "none"}, "notes_on_the_results": {"notes": ["VASP then ran HSE06 on two of the defect's structures and on the perfect cell, with the atoms held. Those are the states that were stable in r²SCAN or might become so, and the hybrid hasn't tested any other charge. The valence-band top is the perfect cell's highest level, moved by r²SCAN's step from its k-point to the true top, and the gap of 1.6 eV is HSE06's by our DFT code.", "A carrier is widely spread in the hybrid. In so small a cell its exchange with itself and the size correction then make its level too deep, so that isn't settled. In our tests such acceptors came out 0.15 to 0.35 eV deeper than measured.", "As the Fermi level rises through the gap, the defect's charge goes from 0 to −1. (0/−1) isn't settled, and came out 0.14 eV above the valence-band top and 1.43 eV below the conduction-band bottom. No positive state was found to be stable in the gap.", "Counting from the valence-band top, the study from r²SCAN's energies, in the same gap, has (0/−1) shallow, about 0.061 eV from the valence-band top by a hydrogen-like model.", "At a charge of −1, it has 1 P at 1.59 Å and 3 Cu at 2.01 Å, where Se had 1 P at 2.24 Å and 3 Cu at 2.42 Å, and lies 0.3 Å off the site. At a charge of 0, with one unpaired electron and 44% of the atoms' spin on two Cu and one N, it has 1 P at 1.60 Å and 3 Cu at 1.99 Å, where Se had 1 P at 2.24 Å and 3 Cu at 2.42 Å, and lies 0.3 Å off the site.", "At a charge of −1, HSE06 leaves a force of 0.7 eV/Å, net of any in the perfect cell, on an atom, so that state might gain up to some tenths of an eV by relaxing. At a charge of 0 a carrier has a wide orbital, which in so small a cell gains up to 0.11 eV too much by exchange with itself, so it may be bound that much less."], "on_the_method": {"known_error": "Only two deep acceptors' levels were checked, which were 0.06 and 0.13 eV deeper than measured."}}, "run_times": {"this_property": ["Our DFT code, r²SCAN single point (16 atoms, 36 k-points): 16 s on 4 vCPUs (Intel Xeon Platinum 8488C).", "Our DFT code, HSE06 single point with band energies (16 atoms, 54 k-points, bands at 3 k-points): 4.8 min on 16 vCPUs (Intel Xeon).", "Our DFT code, r²SCAN single point with band energies (16 atoms, 64 k-points, bands at 4 k-points): 5 s on 16 vCPUs (AMD EPYC).", "Our DFT code, r²SCAN DFPT Γ-point phonons, permittivity and Born charges with their ground state (16 atoms, 96 k-points, 504-point k-mesh for the density and further k-points of its own for the field's response): 4.5 min on 16 vCPUs (AMD EPYC).", "pydefect, finite-size charge corrections, 9 runs: 2 to 3 s each on 4 vCPUs, summing to 20 s.", "Its runs, timed or not, include those on the perfect crystal, and the semilocal search for the defect's structures."]}}